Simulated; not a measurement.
{"formula": "La3SiN3Se2", "space_group": "R-3", "property": "electric field gradients and quadrupole couplings", "method": {"name": "r²SCAN", "program": "dft", "known_error": "In our tests on 74 crystals, 83 quadrupole couplings of various elements lay typically 10% from the measured ones, and within 25% four times in five, though small ones can be far off."}, "notes": ["The gradients are for atoms at rest. Vzz is the tensor's principal value of largest size. A coupling is the size of eQVzz/h, for the isotope's tabulated quadrupole moment Q (Stone, IAEA, INDC(NDS)-0833, 2021). A site's number counts its element's sites in the structure's order.", "The remaining notes are on the crystal's structure and ground state.", "The gap in r²SCAN is typically 20 to 30% too narrow, by our tests."], "caution": "Some of these results are doubtful; see the notes after them.", "structure": {"cell": {"a": 19.208, "c": 10.622}, "sites": [["La", "18f", 0.0139, 0.1473, 0.1169], ["La", "18f", 0.0206, 0.2526, 0.8089], ["La", "18f", 0.0829, 0.8553, 0.5189], ["Si", "18f", 0.0076, 0.0932, 0.7026], ["N", "18f", 0.0073, 0.0914, 0.3292], ["N", "18f", 0.0094, 0.1188, 0.8648], ["N", "18f", 0.0191, 0.1784, 0.6278], ["Se", "18f", 0.042, 0.542, 0.6651], ["Se", "18f", 0.0406, 0.2887, 0.3079]], "relaxed_in": "r²SCAN", "starting_structure": "a guess, made by putting other elements into another crystal's structure, and relaxing or resizing it with learned potentials"}, "values": {"sites": {"La1": {"Vzz_1e21_V_per_m2": -8.41, "asymmetry": 0.89, "isotope": "139La", "quadrupole_coupling_size_MHz": 41.9, "highest_NQR_line_MHz": 8.21}, "La2": {"Vzz_1e21_V_per_m2": 10.0, "asymmetry": 0.74, "isotope": "139La", "quadrupole_coupling_size_MHz": 49.8, "highest_NQR_line_MHz": 10.0}, "La3": {"Vzz_1e21_V_per_m2": -26.5, "asymmetry": 0.57, "isotope": "139La", "quadrupole_coupling_size_MHz": 132, "highest_NQR_line_MHz": 27.3}, "Si": {"Vzz_1e21_V_per_m2": 1.35, "asymmetry": 0.28}, "N1": {"Vzz_1e21_V_per_m2": -2.55, "asymmetry": 0.56, "Vzz_axis": "at 78° to its shortest bond (to Si)", "isotope": "14N", "quadrupole_coupling_size_MHz": 1.26, "highest_NQR_line_MHz": 1.12}, "N2": {"Vzz_1e21_V_per_m2": 0.91, "asymmetry": 0.98, "isotope": "14N", "quadrupole_coupling_size_MHz": 0.448, "highest_NQR_line_MHz": 0.446}, "N3": {"Vzz_1e21_V_per_m2": -0.79, "asymmetry": 0.9, "Vzz_axis": "at 74° to its shortest bond (to Si)", "isotope": "14N", "quadrupole_coupling_size_MHz": 0.389, "highest_NQR_line_MHz": 0.379}, "Se1": {"Vzz_1e21_V_per_m2": 4.23, "asymmetry": 0.85}, "Se2": {"Vzz_1e21_V_per_m2": 4.44, "asymmetry": 0.69}}}, "ground_state": {"method": "r²SCAN", "program": "dft", "energy_above_hull_meV_per_atom": 0, "magnetic_order": "none"}, "notes_on_the_results": {"notes": ["By Löwdin's projections, N1's p orbital along the axis of Vzz holds 1.55 electrons, and the two across it 1.46 each on average; N2's p orbital along the axis of Vzz holds 1.42 electrons, and the two across it 1.44 each on average; N3's p orbital along the axis of Vzz holds 1.44 electrons, and the two across it 1.43 each on average. These counts move charge from anions to cations, so they compare only between sites with like neighbours, and to about 0.03 electron. In our tests an imbalance of under 0.2 electron followed the gradient poorly.", "Where the asymmetry is near 1, Vzz's sign and axis say little."]}, "run_times": {"this_property": ["r²SCAN single point with electric field gradients (54 atoms, 54 k-points): 56 s on 16 vCPUs (Intel Xeon).", "r²SCAN single point (54 atoms, 54 k-points): 57 s on 16 vCPUs (AMD EPYC).", "Together these used 30 vCPU-minutes."]}}